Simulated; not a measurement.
{"formula": "Y2Se3", "space_group": "Fddd", "property": "point defect", "of": {"defect": "Br on Se's site", "site": ["Se", "16e", 0.368, 0.125, 0.125]}, "method": {"name": "HSE06 supercell at one k-point, with the atoms held where r²SCAN+rVV10 left them after a search in PBEsol, and corrected for its size", "program": "VASP 6.6.1, with our DFT code for the band gap and the permittivities, and pydefect 0.10.1 for the correction"}, "notes": ["Charges from +1 to −1 were calculated, in a supercell of 60 atoms whose images lie 11.5 Å apart. There, at one mean-value k-point, away from Γ, VASP relaxed eleven defect structures with PBEsol, and then, with r²SCAN+rVV10, the best at each charge that the defect held. A relaxation stops, often at its first step in the second functional, once it is predicted to gain under 4 meV more in the first or 8 meV in the second, and that gain is counted. One that runs out of steps may have up to 50 meV left. The size correction (after Kumagai and Oba) uses a static permittivity of 14.3 to 15.1 by axis. Of two sites it is on the one that is lowest at a charge of +1, by 0.08 eV in PBEsol. Its other charges were started only there, and on another site its levels may differ.", "Only the nearest neighbours are listed, so longer bonds may be left out.", "A shallow level's depth isn't the hybrid's own, since the model takes its mass and permittivity from the study in r²SCAN.", "The remaining notes are on the crystal's structure and ground state.", "The gap in r²SCAN+rVV10 is typically 20 to 30% too narrow, by our tests."], "caution": "Some of these results are doubtful; see the notes after them.", "structure": {"origin_choice": 2, "cell": {"a": 8.176, "b": 11.46, "c": 24.404}, "sites": [["Y", "16g", 0.125, 0.125, 0.0409], ["Y", "16g", 0.125, 0.125, 0.3779], ["Se", "16e", 0.368, 0.125, 0.125], ["Se", "32h", 0.1178, 0.3729, 0.2063]], "relaxed_in": "r²SCAN+rVV10", "starting_structure": "a calculated one from the Materials Project"}, "values": {"host_band_gap_eV": 2.07, "stable_charges": [1, 0], "transition_levels": [{"charges": "+1/0", "above_valence_band_eV": 2.05, "below_conduction_band_eV": 0.03, "kind": "shallow donor"}]}, "ground_state": {"method": "r²SCAN+rVV10", "program": "our DFT code", "energy_above_hull_meV_per_atom": 0, "magnetic_order": "none"}, "notes_on_the_results": {"notes": ["VASP then ran HSE06 on two of the defect's structures and on the perfect cell, with the atoms held. Those are the states that were stable in r²SCAN or might become so, and the hybrid hasn't tested any other charge. The valence-band top is the perfect cell's highest level, moved by r²SCAN's step from its k-point to the true top, and the gap of 2.1 eV is HSE06's by our DFT code.", "As the Fermi level rises through the gap, the defect's charge goes from +1 to 0. (+1/0) is shallow: no deeper state of its electron was found, and a hydrogen-like model with a calculated band mass of 0.46 free-electron masses binds it by roughly 0.028 eV. No negative state was found to be stable in the gap.", "Counting from the valence-band top, the study from r²SCAN+rVV10's energies, in the same gap, has (+1/0) shallow, about 0.028 eV from the conduction-band bottom by a hydrogen-like model.", "At a charge of +1, it has 4 Y at 2.99 to 3.02 Å, where Se had 4 Y at 2.86 Å.", "In HSE06 some of the charge is in a band at a charge of 0, so that state is left out.", "At a charge of −1 the extra electrons spread widely from each of the search's usual starting structures that settled in PBEsol, whose conduction band lies too low. So four distorted starting structures were relaxed again at a k-point where that band lies 0.25 eV higher. None gave a settled structure with those electrons localised in the gap. A DX centre isn't ruled out.", "These further numbers aren't settled. A state at a charge of 0 isn't counted, since some of the charge is in a band. If it is counted, then by HSE06's own states, at +1 and 0, (+1/0) lies 0.17 eV inside the conduction band. The energy of so spread an electron depends on the cell. At its one k-point, the perfect crystal's lowest empty level lies 0.36 eV above the conduction-band bottom, and the electron gains up to 0.08 eV by exchange with itself."], "on_the_method": {"known_error": "Twenty donors' levels were 0.13 eV from measured ones on average, but the eight deeper than 0.1 eV were 0.3 off and the worst 1.2."}}, "run_times": {"this_property": ["Our DFT code, r²SCAN single point (20 atoms, 25 k-points): 19 s on 4 vCPUs (AMD EPYC).", "Our DFT code, r²SCAN single point (20 atoms, 96 k-points): 13 s on 16 vCPUs (AMD EPYC).", "Our DFT code, r²SCAN single point with band energies (20 atoms, 25 k-points, bands at 33 k-points): 14 s on 16 vCPUs (AMD EPYC).", "Our DFT code, r²SCAN single point with band energies (20 atoms, 25 k-points, bands at 8 k-points): 22 s on 4 vCPUs (AMD EPYC).", "Our DFT code, HSE06 single point with band energies (20 atoms, 25 k-points, bands at 1 k-point): 2.8 min on 32 vCPUs (AMD EPYC).", "Our DFT code, r²SCAN single point with band energies (20 atoms, 32 k-points, bands at 4 k-points): 20 s on 4 vCPUs (AMD EPYC).", "Our DFT code, r²SCAN DFPT Γ-point phonons, permittivity and Born charges with their ground state (20 atoms, 32 k-points, further k-points of its own for the field's response): 2.4 min on 16 vCPUs (AMD EPYC).", "pydefect, finite-size charge corrections, 11 runs: 2 to 3 s each on 4 vCPUs (AMD EPYC), summing to 26 s.", "Its runs, timed or not, include those on the perfect crystal, and the semilocal search for the defect's structures."]}}